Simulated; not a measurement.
{"property": "adsorption energy", "adsorbate": "Hf(NEtMe)4", "adsorbate_name": "tetrakis(ethylmethylamido)hafnium", "adsorbate_formula": "C12H32HfN4", "surface": "bare Pt(111)", "series": ["Adsorption of compounds of Hf on bare Pt(111), changing the ligands", "Adsorption of Hf(NEtMe)4 on the close-packed faces of bare metals, changing the metal"], "definition": "The energy of the slab with one adsorbate, less those of the relaxed clean slab and the free adsorbate, so that a negative one means binding. It has no zero-point, thermal or spin–orbit term.", "method": "Plane-wave PAW DFT, with a dipole correction and Gaussian smearing of 0.2 eV, extrapolated to none. r²SCAN+rVV10 relaxed the slabs at a cutoff of 570 eV with a shifted 2×2 mesh, and their energies are single points with a shifted 3×3 mesh. rev-vdW-DF2 and vdW-DF2 each relaxed the lowest structure and its references again, with no search of its own (so a looser form may be lower in it) and with the slab scaled to its own lattice, at 510 eV (570 for vdW-DF2). The free adsorbate is in a box, at Γ with 0.01 eV of smearing, relaxed from a conformer that the learned potential OrbMol chose. The DFT code's cutoffs are the middle of a smooth edge, and its single points have its search for lower electronic states. The slab's runs have no spin.", "slab": "The slab was cut from the bulk crystal, with 4 atomic layers. The lowest 2 are held at the bulk's places. Its pattern was then repeated in a wider cell. Its cell has 100 Pt, and one adsorbate on one side, which is 0.60 per nm².", "search": "The learned potential PET-MAD with D3 and another learned potential proposed poses from 240 starts and 48 further moves. DFT took a few steps in 9 trials, and went on to relax 3. The search was for the whole molecule, and didn't look for its reactions, whose products may lie much lower. Starts were put in contact, so a barrier may lie between the gas and a structure here.", "known_errors": "Against 16 measured energies of NH₃ and small organic molecules on Cu, Ag, Au and Pt, r²SCAN+rVV10 failed our check. It missed them by 0.22 eV on average (31% of their mean), always binding too strongly, and changes between like cases by 0.22 eV (42%). The other methods' errors in the energies were 11% in rev-vdW-DF2, 34% in vdW-DF2 and 55% in RPBE (4 cases). None of those adsorbates had Hf. Against the RPA on its own structures, on Cu, Ru, Mo and TiN, r²SCAN+rVV10 bound molecules more strongly by 0.42 eV on average (44%, in 38 cases), and atoms and radicals by 0.45 eV (12%, in 17). rev-vdW-DF2 did so by 21% and 13%. In 70 random cases, two searches that were at least as thorough as this one differed by over 0.05 eV in five (by up to 1.2 eV, or about 50%), and in a sixth only one of them found a minimum with the molecule whole. So a lower structure is missed in a few per cent or more. In 25 cases, 1.3 to 2 times the area moved the energy by 0.02 eV on average (1%), and 0.19 at most. On ten metallic faces two more held layers moved CO's and O's energies by 0.06 eV on average (2%), and by 0.13 at most.", "notes": ["The energies here count from the unsheared slab, with the crystal's own stacking."], "adsorption_energy_eV": {"r²SCAN+rVV10": -4.35, "rev-vdW-DF2": -3.56, "vdW-DF2": -2.44}, "agreement": "The 3 functionals agree on the sign. They span 1.91 eV, or 44% of r²SCAN+rVV10's value.", "log10_of_the_desorption_rate_per_s": {"about": "Only an estimate, which takes the binding energy for the barrier. Its prefactor of 1e16 per second is assumed, and could be off by two or three powers of ten. Each 0.1 eV of error in the energy is about another, and r²SCAN+rVV10 mostly binds too strongly, so the true rate is probably higher, and may lie outside the range. A reaction may come first.", "150 °C": {"r²SCAN+rVV10": -36, "range_over_the_functionals": [-36, -13]}, "300 °C": {"r²SCAN+rVV10": -22, "range_over_the_functionals": [-22, -5]}}, "in_r²SCAN+rVV10": {"geometry": {"about": "A bond here is a distance within 0.4 Å of the sum of two covalent radii, or 0.3 Å with H.", "binding": "Its Hf is bonded to 2 Pt of the surface; 2 of its N are each bonded to 1 Pt of the surface.", "bonds_to_the_surface": {"adsorbate Hf (which had bonds to 4 N) to surface Pt": {"ang": [2.81, 2.83], "bond_index_ICOBI": [0.39, 0.36]}, "adsorbate N (which had bonds to 2 C and 1 Hf) to surface Pt": {"ang": [2.1, 2.1], "bond_index_ICOBI": [0.51, 0.51]}}, "height_of_its_lowest_N_over_the_outermost_Pt_ang": 2.3, "its_most_changed_bonds_free_and_adsorbed_ang": {"Hf–N": [[2.05, 2.375], [2.047, 2.37], [2.038, 2.05], [2.032, 2.042]], "C–N": [[1.45, 1.483], [1.452, 1.483], [1.451, 1.472], [1.451, 1.469]], "C–H": [[1.104, 1.092], [1.103, 1.092], [1.101, 1.092], [1.1, 1.092]]}, "largest_move_in_the_slab_but_for_H_ang": {"Pt": 0.23}, "shortest_distance_to_its_periodic_images_ang": 5.13}, "parts_of_the_energy_eV": {"straining_the_slab": 0.27, "straining_the_adsorbate": 3.27, "between_its_periodic_images_without_the_slab": -0.01, "joining_the_two_in_those_shapes": -7.88}, "rVV10's_term_within_the_whole_eV": -1.63, "bader_charges_e": {"net_on_the_adsorbate's_atoms": 0.73, "at_its_closest_bonds_before_and_after": {"adsorbate Hf (which had bonds to 4 N)": [2.41, 2.38], "adsorbate N (which had bonds to 2 C and 1 Hf)": [-1.27, -1.05], "surface Pt": [-0.05, -0.3]}}, "dipole_of_the_free_adsorbate_debye": 0.35, "work_function_clean_and_covered_eV": [5.82, 4.33], "d_band_centre_of_the_clean_site_from_the_fermi_level_eV": {"Pt": -2.37}, "other_relaxed_structures": [{"binding": "Its Hf is bonded to 2 Pt of the surface; 2 of its N are each bonded to 1 Pt of the surface.", "closest_bonds": ["adsorbate Hf (which had bonds to 4 N) to surface Pt, 2.81 Å", "adsorbate Hf (which had bonds to 4 N) to surface Pt, 2.84 Å"], "energy_from_the_same_zero_eV": -4.31}, {"binding": "It is split into C9H24HfN3 (bonded to the surface's Pt) and C3H8N (bonded to the surface's Pt). Within the adsorbate 1 Hf–N bond opened.", "energy_from_the_same_zero_eV": -3.52}], "structure": {"about": "In Å, from the slab's nearest atom, with z along the outward normal.", "cell_ang": [[13.878, 0.0, 0.0], [-6.939, 12.019, 0.0], [0.0, 0.0, 31.0]], "adsorbate": ["Hf -2.06 1.21 2.29", "C 0.56 2.93 5.31", "C -0.79 2.34 4.89", "N -1.19 2.61 3.50", "C -0.95 4.00 3.13", "H 1.36 2.69 4.60", "H 0.51 4.02 5.39", "H 0.84 2.54 6.29", "H -1.55 2.73 5.58", "H -0.76 1.26 5.04", "H -1.35 4.20 2.13", "H -1.43 4.70 3.84", "H 0.12 4.24 3.09", "C -4.65 -2.05 3.28", "C -3.18 -1.63 3.20", "N -2.91 -0.22 3.47", "C -3.28 0.14 4.83", "H -5.26 -1.49 2.56", "H -5.07 -1.93 4.27", "H -4.72 -3.10 3.01", "H -2.60 -2.25 3.90", "H -2.82 -1.86 2.19", "H -4.34 -0.04 5.03", "H -3.10 1.20 5.02", "H -2.71 -0.43 5.57", "C -4.25 3.91 4.12", "C -4.23 3.77 2.61", "N -4.12 2.37 2.11", "C -5.28 1.63 2.61", "H -3.39 3.41 4.57", "H -5.17 3.52 4.57", "H -4.19 4.97 4.37", "H -5.15 4.21 2.19", "H -3.40 4.35 2.19", "H -5.29 0.62 2.19", "H -6.22 2.13 2.34", "H -5.23 1.54 3.70", "C 0.14 -1.50 4.11", "C 0.09 -1.37 2.60", "N -0.01 0.03 2.10", "C 1.16 0.77 2.58", "H 0.04 -2.56 4.36", "H -0.69 -0.96 4.58", "H 1.08 -1.15 4.54", "H -0.76 -1.93 2.20", "H 0.99 -1.83 2.17", "H 2.10 0.27 2.27", "H 1.14 0.80 3.67", "H 1.16 1.79 2.20"], "nearest_atoms_of_the_slab": ["Pt 0.00 0.00 0.00", "Pt -4.15 2.39 0.01", "Pt 1.41 -2.43 -0.23", "Pt -5.56 4.81 -0.22", "Pt -5.55 -0.03 -0.24", "Pt 1.41 2.43 -0.24", "Pt -2.75 4.82 -0.25", "Pt -1.40 -2.44 -0.24", "Pt 2.80 -0.01 -0.23", "Pt -6.95 2.40 -0.22", "Pt 0.02 4.81 -0.23", "Pt -1.37 2.42 -0.15", "Pt -4.16 -2.42 -0.23", "Pt -2.78 -0.04 -0.14", "Pt -6.93 -2.42 -0.22", "Pt -5.54 -4.82 -0.21", "Pt -4.15 7.20 -0.23", "Pt -1.37 7.21 -0.22", "Pt -2.77 -4.83 -0.21", "Pt 0.00 -4.82 -0.22", "Pt 4.17 2.40 -0.22"]}}, "as_the_other_functionals_relaxed_it": {"rev-vdW-DF2": {"lattice_longer_by_percent": 0.7, "bond_from_its_Hf_to_Pt_ang": 2.84}, "vdW-DF2": {"lattice_longer_by_percent": 4.9, "bond_from_its_Hf_to_Pt_ang": 2.94}}, "orbital_levels_from_the_vacuum_eV": {"about": "An empty level within 1.2 eV of the vacuum is left out.", "r²SCAN+rVV10": {"free_adsorbate": {"highest_filled": -4.68}}}, "runs_below": "They are those on the slab with its adsorbate, and any that ran out of memory. The references' had like inputs, and are left out with their warnings. The first steps were stopped after six on purpose, which the DFT code can call a failure.", "run_times": ["relaxations with a learned potential, and not DFT (149 atoms): 64 s on one shared H100.", "search for poses with the learned potential PET-MAD-S 1.6.0 and D3 (149 atoms): 2,428 s on 16 vCPUs (AMD EPYC).", "run in the DFT code that needed more memory, 6 runs: 181 to 295 s each on 8 vCPUs (AMD EPYC).", "r²SCAN+rVV10 first steps from several poses in the DFT code, 3 runs (149 atoms): 480 to 2,185 s each on 16 vCPUs (AMD EPYC, Intel Xeon).", "r²SCAN+rVV10 relaxation, 3 runs (149 atoms): 165 to 482 s each on 16 vCPUs (AMD EPYC, Intel Xeon).", "r²SCAN+rVV10 single point, 3 runs (149 atoms): 428 to 884 s each on 32 vCPUs (AMD EPYC, Intel Xeon).", "rev-vdW-DF2 relaxation (149 atoms): 1,398 s on 8 vCPUs (Intel Xeon).", "rev-vdW-DF2 single point (149 atoms): 95 s on 32 vCPUs (AMD EPYC).", "vdW-DF2 relaxation (149 atoms): 1,245 s on 16 vCPUs (Intel Xeon).", "vdW-DF2 single point (149 atoms): 291 s on 32 vCPUs (Intel Xeon)."]}